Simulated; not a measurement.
{"formula": "Rb3Ce2HoS6", "space_group": "C2/m", "property": "magnetic ground state among collinear orders", "method": {"name": "r²SCAN+rVV10", "program": "our DFT code", "known_error": "On compounds of Ce, Yb and the actinides in our tests, it told rightly whether a magnet has a net moment or is an antiferromagnet in 29 of 41, and gave moments to 30 of 43 that have no magnetic order. Its competing phases and elements may have used any of our builds. Put on one zero, their energies agreed within 0.13 meV per atom in nine of ten, but about one magnetic run in fifty ended in another state."}, "notes": ["The moments are spins alone, and a site's is that within a sphere whose radius is about 0.4 of its atom's shortest bond.", "Ho is calculated as trivalent, with its 4f electrons held in the core, so their moment and levels are left out. Its PAW file is pslibrary's, regenerated with an added f projector that was set by agreement with VASP.", "r²SCAN leaves the 4f electron of trivalent Ce at the Fermi level, which can make an insulator a metal. A partly filled 4f shell has several states in r²SCAN, and a calculation can end in one that is up to 0.1 eV per atom above the lowest.", "Beside the open 4f shell of trivalent Ce, Eu or Yb, the gap in r²SCAN+rVV10 usually opens at the 4f levels, and was 4 to 8 times too narrow in our tests on five oxides.", "The moment on Ce is the spin alone, without the orbital moment, which opposes the spin and is usually larger."], "caution": "Some of these results are doubtful; see the notes after them.", "values": {"magnetic_order_without_the_4f_moments_of_Ho": "ferromagnetic", "kind_of_order_is_decided_in_this_method": false, "net_moment_without_the_4f_moments_of_Ho_μB_per_formula_unit": 2.0, "magnetisation_without_the_4f_moments_of_Ho_T": 0.068, "site_moments_without_the_4f_moments_of_Ho_μB": {"Ce": 0.99}, "list_of_orders": [{"order": "spins opposed in all of the Ce–Ce pairs at 4.17 Å and all at 7.98 Å", "energy_meV_per_magnetic_atom": -0.9}, {"order": "spins opposed in 1/3 of the Ce–Ce pairs at 4.17 Å and none at 7.98 Å", "energy_meV_per_magnetic_atom": -0.7}, {"order": "spins opposed in 1/3 of the Ce–Ce pairs at 4.17 Å and all at 7.98 Å", "energy_meV_per_magnetic_atom": -0.7}, {"order": "spins opposed in 2/3 of the Ce–Ce pairs at 4.17 Å and none at 7.98 Å", "energy_meV_per_magnetic_atom": -0.6}, {"order": "parallel spins", "energy_meV_per_magnetic_atom": 0}]}, "structure": {"cell": {"a": 7.218, "b": 12.501, "c": 7.976, "beta": 107.56}, "sites": [["Rb", "2a", 0, 0, 0], ["Rb", "4g", 0, 0.3318, 0], ["Ce", "4h", 0, 0.1665, 0.5], ["Ho", "2d", 0, 0.5, 0.5], ["S", "4i", 0.2439, 0, 0.6972], ["S", "8j", 0.2266, 0.339, 0.6966]], "relaxed_in": "r²SCAN+rVV10", "starting_structure": "a calculated one from the Alexandria database"}, "ground_state": {"method": "r²SCAN+rVV10", "program": "our DFT code", "energy_above_hull_meV_per_atom": 6}, "notes_on_the_results": {"notes": ["By their coarse meshes of k-points, the list's energies can be several meV off.", "The magnetic order is undecided, since the lowest states are too close to rank with confidence. One of them has opposed spins and no net moment, and the values are for another.", "No state is clearly lower than this one, of those found from 13 collinear starts. The list's distances and energies, per Ce, are from rougher runs with fewer k-points, on the structure relaxed from parallel spins. With the full k-points, and relaxed only where that promised a gain, the best other state lies 0.1 meV per Ce lower. That is so slight that parallel spins are shown by convention. The gap depends on the order: in r²SCAN+rVV10 and on the same k-points, another state, with opposed spins and no net moment, has a gap that is 0.10 eV wider. The list leaves out further states, from −0.6 up."]}}